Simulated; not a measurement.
{"formula": "Sc3Hf", "space_group": "Pmm2", "property": "magnetic moments under pressure", "method": {"name": "r²SCAN, from cells of slightly less and more volume with the shape and atoms relaxed, at 0 K", "program": "dft", "known_error": "In our tests of r²SCAN on three strongly magnetic metals, the net moment's fall with pressure was within 12% of the measured one in two of them, but three times too small in YFe₂, and in 29 crystals whose d ln m/d ln V was 1 or more, another meta-GGA found no magnetic order in half, and typically differed by a factor of two in the rest."}, "notes": ["The values leave out spin–orbit coupling.", "The remaining notes are on the crystal's structure and ground state.", "r²SCAN can give a metal moments that are too large, or that the real one lacks, and can choose the wrong order."], "caution": "The crystal's structure or ground state is in some doubt; see the notes after the results.", "structure": {"cell": {"a": 3.258, "b": 5.161, "c": 5.692}, "sites": [["Sc", "1a", 0, 0, 0], ["Sc", "1b", 0, 0.5, 0.3337], ["Sc", "1c", 0.5, 0, 0.511], ["Hf", "1d", 0.5, 0.5, 0.8377]], "relaxed_in": "r²SCAN", "starting_structure": "a calculated one from the Alexandria database"}, "values": {"log_moment_slope_with_log_volume": 0.47, "hydrostatic_bulk_modulus_GPa": 67.1}, "ground_state": {"method": "r²SCAN", "program": "dft", "energy_above_hull_meV_per_atom": 44, "magnetic_order": "antiferromagnetic"}, "notes_on_the_results": {"notes": ["With 2% less and more volume (steps of 0.02 in ln V), and the shape and atoms relaxed, in the same magnetic order, the pressure changes by +1.39 and −1.30 GPa, which is a bulk modulus of 67.1 GPa. Each 1% of volume changes a by 0.31%, b by 0.37% and c by 0.32%.", "The integral of the spin density's size, which is 0.24 μB per atom, changes by −0.93% when squeezed and by +0.94% when stretched, so d ln m/d ln V is 0.47.", "The remaining notes are on the crystal's structure and ground state.", "Another structure of this formula, one from Alexandria in space group Imm2, lies 6 meV per atom below the crystal."]}, "run_times": {"this_property": ["r²SCAN relaxation in a fixed cell, 6 runs (8 atoms, 450 k-points, spin-polarised): from 39 s (1 step) to 3.4 min (4 steps) on 16 vCPUs (Intel Xeon), summing to 11 min."]}}